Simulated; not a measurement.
{"formula": "Mn2NiSn3", "space_group": "Cmmm", "property": "Bader charges", "method": {"name": "r²SCAN, with Bader's analysis of the density", "program": "our DFT code", "known_error": "In our tests on over 100 crystals, our DFT code's and VASP's mean charges of an element differed by 0.01 e in the median, and by about 0.3 e at most, in perchlorates, where our DFT code's match a calculation with all the electrons."}, "notes": ["A Bader charge is not an oxidation state: in a salt it's usually smaller, and in an alloy it also counts how the atoms share the space.", "Our own script averages the atoms' charges, and gives any maximum of the density on a bond between two like atoms of a non-metal or metalloid to those atoms.", "Electrons between the atoms, as in an electride, count as an atom's unless the density has a maximum there.", "The values leave out spin–orbit coupling.", "The remaining notes are on the crystal's structure and ground state.", "r²SCAN puts grey tin, the reference for Sn, about 0.1 eV per atom too far below white tin, the metal (against the real difference in Mehl et al., arXiv:2010.07168). So a metal's formation energy can be about 0.1 eV too high for each Sn atom, as our fit to measured intermetallics also finds, with a wide scatter. That changes its energy above the hull only where elemental Sn is a competing phase.", "r²SCAN can give a metal moments that are too large, or that the real one lacks, and can choose the wrong order.", "r²SCAN's large moments on Mn made several metals' volumes over 5% too large in our tests."], "values": {"mean_charges_e": {"Mn": 0.34, "Ni": -0.43, "Sn": -0.09}, "mean_basin_volumes_Å3": {"Mn": 13.0, "Ni": 14.4, "Sn": 24.7}}, "structure": {"cell": {"a": 5.448, "b": 9.42, "c": 4.465}, "sites": [["Mn", "4e", 0.25, 0.25, 0], ["Ni", "2a", 0, 0, 0], ["Sn", "2b", 0.5, 0, 0], ["Sn", "4j", 0, 0.1622, 0.5]], "relaxed_in": "r²SCAN", "starting_structure": "a calculated one from the Open Quantum Materials Database"}, "ground_state": {"method": "r²SCAN", "program": "our DFT code", "energy_above_hull_meV_per_atom": 50, "magnetic_order": "antiferromagnetic"}, "run_times": {"this_property": ["Our DFT code, r²SCAN single point with Bader charges (12 atoms, 384 k-points, spin-polarised): 33 s on 16 vCPUs (AMD EPYC)."]}}